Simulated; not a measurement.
{"material": "amorphous P₂Si₂O₉ on Si", "family": "amorphous insulators on silicon, germanium and other cubic channels", "design": {"channel": "Si", "host": "P", "guest": "Si", "share": 0.5, "nitrogen": 0}, "what": "band alignment of amorphous P₂Si₂O₉ and Si(001), as the mean of 10 stacks", "method": "A stack is periodic, with two abrupt interfaces on Si(001), and has no native oxide, interlayer, hydrogen or fixed charge. The insulator has just enough extra anions to take the electrons of the faces' cut bonds. The insulator was melted and quenched between the faces by the learned potential PET-MAD, with every mass set to 25 u, under restraints that keep the channel whole, its back bonds free of anions, the anions apart and the film unpolarised. Then r²SCAN relaxed it for up to about eight steps at one k-point, with the channel's inner planes held, and lined up the two sides by the potentials at their atoms. The insulator's edges are medians over 6 cells of the glass alone, which PET-MAD quenched and r²SCAN relaxed. They are from PBE0 with 1/ε∞ of exact exchange, in one snapshot of PET-MAD's zero-point and 300 K vibrations. The channel's edges are HSE06's at r²SCAN's lattice, with the valence edge raised as spin–orbit coupling raises r²SCAN's. The code is our DFT code, but for the channel's lattice and spin–orbit shift and the glass's ε∞, which are VASP's. The optical permittivity is from r²SCAN in VASP.", "check_against_measurements": {"summary": "This method failed its check, against internal photoemission from one group on 12 channels and photoemission from seven groups on silicon. Between channels, a change in the insulator's conduction edge over the channel's valence edge was 0.68 eV off (root mean square), where 0.5 was allowed and predicting no change gives 0.70. A change of insulator was 0.69 eV off for electrons, against 0.64, and 0.87 for holes, against 0.92. Without silica, both were about twice as far off as predicting no change. Against internal photoemission, the conduction edges of insulators other than silica lay 0.5 eV too low on silicon, on average, and 0.5 eV too high on germanium. Barriers for holes were 0.7 eV too high on average, and Al₂O₃'s and HfO₂'s on silicon 0.9 to 2.3 eV too high. Nine of the alloy channels weren't compared, SiGe among them. The channel's gap, which the barrier for electrons subtracts, is unchecked, as are the density, the permittivity and the bonds.", "properties": {}}, "caveats": ["The potential feels no long-range field, and it sets where the ions near the interface end up, and so the interface's dipole. Melting eight pairs again in r²SCAN moved their mean barriers by up to 0.7 eV, and the standard errors leave that out.", "A stack has a gap if r²SCAN gives it over 0.3 eV at its one k-point. The others are averaged in, and the mean is unsound if they are the majority.", "By our own rule, a cell is partly crystallised if its cations' strongest Bragg peak is over half a perfect crystal's. Glassy ones have 0.15 to 0.4 of it, and some lie between.", "The hybrid's gaps of these glasses can miss those of real films by about 2 eV either way. Silica's is 9.9 eV against a measured 8.9 (Afanas'ev and Stesmans, 2000)."], "against_photoemission": "This very pair wasn't compared. In the check's Si₀.₆Hf₀.₄O₂ on Si, the insulator's conduction edge over the channel's valence edge is 0.28 eV above one group's measured value, and the barrier for holes is 1.22 eV above one group's measured value. In the check's SiO₂ on Si, the insulator's conduction edge over the channel's valence edge is 0.11 eV below the median of 3 series of measurements (whose values span 0.2 eV), and the barrier for holes is 1.13 eV above the median of 5 series of measurements (whose values span 0.5 eV). This design may miss by another amount.", "percent_of_stacks_with_a_gap": 60.0, "channel_gap_ev": 1.117, "values": {"electron_barrier_ev": 2.805, "hole_barrier_ev": 5.279, "insulator_gap_ev": 9.201, "density_g_cm3": 2.057, "optical_permittivity": 2.039}, "standard_errors_of_sampling": {"electron_barrier_ev": 0.318, "hole_barrier_ev": 0.348, "insulator_gap_ev": 0.155, "density_g_cm3": 0.054, "optical_permittivity": 0.03}, "standard_deviation_between_stacks_ev": 0.999, "with_the_glass_edges_from": {"r2scan": {"electron_barrier_ev": 1.65, "hole_barrier_ev": 2.554}, "hse06": {"electron_barrier_ev": 1.873, "hole_barrier_ev": 3.425}, "dielectric_dependent_pbe0_at_rest": {"electron_barrier_ev": 3.137, "hole_barrier_ev": 5.541}}, "partly_crystallised_but_counted_with_the_rest": {"stacks": "0 of 10", "cells_of_the_glass": "0 of 6"}, "definitions": "The barrier for holes is the channel's valence edge less the insulator's, and that for electrons is the insulator's conduction edge less the channel's. By our own rule, the glass's valence edge passes over one filled level for every 20 anions, which in oxides usually puts it 0.2 to 0.7 eV under the highest, and with nitrogen can put it further. Its conduction edge passes over up to as many empty levels that are spread over fewer than ten atoms.", "run_times": ["r²SCAN and HSE06 on the channel's crystal in our DFT code (8 atoms): 26 s on 16 vCPUs (Intel Xeon).", "melt, quench and vibrations of the glass with PET-MAD, 6 runs (117 atoms): 1,514 to 3,008 s each on 4 vCPUs (AMD EPYC, Intel Xeon).", "r²SCAN relaxation of the glass in our DFT code, 6 runs (117 atoms): 183 to 1,057 s each on 16 vCPUs (AMD EPYC).", "levels of the glass in our DFT code, once with HSE06 and twice with dielectric-dependent PBE0, 6 runs (117 atoms): 254 to 480 s each on 16 vCPUs (AMD EPYC).", "melt and quench of the insulator on the channel with PET-MAD, 10 runs (234 atoms): 534 to 1,705 s each on 16 vCPUs (AMD EPYC, Intel Xeon).", "r²SCAN relaxation of the stack in our DFT code, 10 runs (234 atoms): 142 to 452 s each on 16 vCPUs (AMD EPYC, Intel Xeon)."]}